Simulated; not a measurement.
{"formula": "BaVO3", "space_group": "P1", "property": "vacancy", "of": {"defect": "Ba vacancy", "site": ["Ba", "1a", 0.3292, 0.3336, 0.7924], "charge": 0}, "method": {"name": "r²SCAN+U (U = 1 eV on V) supercell, relaxed in a fixed cell", "program": "dft", "known_error": ""}, "notes": ["It is in an antiferromagnetic supercell of 100 atoms that repeats every 11.4 Å.", "In the compound the chemical potential of Ba is at most its element's, and wherever it is lower, the vacancy costs less by as much.", "Only the neutral defect was calculated, though in a crystal with a gap a charged one may cost less.", "An element's sites are numbered in the order in which the structure lists them.", "The remaining notes are on the crystal's structure and ground state.", "In our tests on oxides, the gap in r²SCAN with a U missed measured ones by 0.5 eV on average, and was about as often too wide as too narrow.", "r²SCAN+U can choose the wrong magnetic order, or give one to a crystal that really has none.", "With a U, an order of the d orbitals can distort a crystal far more than it really does."], "caution": "The crystal's structure or ground state is in some doubt; see the notes after the results.", "structure": {"cell": {"a": 5.679, "b": 5.693, "c": 11.625, "alpha": 89.04, "beta": 89.88, "gamma": 60.17}, "sites": [["Ba", "1a", 0, 0, 0], ["Ba", "1a", 0.017, 0.9944, 0.3892], ["Ba", "1a", 0.3292, 0.3336, 0.7924], ["Ba", "1a", 0.6634, 0.6662, 0.5864], ["Ba", "1a", 0.6816, 0.6683, 0.1974], ["V", "1a", 0.0009, 0.9956, 0.7034], ["V", "1a", 0.3218, 0.3363, 0.5157], ["V", "1a", 0.3272, 0.332, 0.0689], ["V", "1a", 0.3725, 0.3291, 0.292], ["V", "1a", 0.6631, 0.6657, 0.8875], ["O", "1a", 0.0514, 0.4766, 0.3988], ["O", "1a", 0.1542, 0.1665, 0.5981], ["O", "1a", 0.1637, 0.6668, 0.596], ["O", "1a", 0.1881, 0.6303, 0.1944], ["O", "1a", 0.1985, 0.186, 0.1873], ["O", "1a", 0.3272, 0.8357, 0.7931], ["O", "1a", 0.4858, 0.0326, 0.39], ["O", "1a", 0.4935, 0.4914, 0.9963], ["O", "1a", 0.4949, 0.4861, 0.3892], ["O", "1a", 0.4972, 0.9987, 0.9884], ["O", "1a", 0.6475, 0.1753, 0.5876], ["O", "1a", 0.6521, 0.1781, 0.1955], ["O", "1a", 0.8286, 0.334, 0.792], ["O", "1a", 0.8334, 0.8476, 0.7839], ["O", "1a", 0.9962, 0.5007, 0.9869]], "relaxed_in": "r²SCAN+U (U = 1 eV on V)", "starting_structure": "a calculated one from the Materials Project"}, "values": {"formation_energy_with_its_atom_put_in_its_element_eV": 5.42, "element_as": "bcc Ba (space group Im-3m)", "change_of_net_moment_muB": 0.0}, "ground_state": {"method": "r²SCAN+U", "program": "dft", "energy_above_hull_meV_per_atom": 63, "magnetic_order": "antiferromagnetic"}, "notes_on_the_results": {"notes": ["Of the sites that DFT relaxed, the cheapest is Ba3.", "Relaxing moves the nearest atoms: 12 O by between 0.06 Å inwards and 0.09 Å outwards; 2 V by 0.20 Å inwards.", "The crystal's gap in r²SCAN+U is 0.69 eV, and the vacancy leaves no level deep in it, and no free electrons or holes.", "If Ba's charge in the crystal is +2, as was assumed, its vacancy leaves two holes. A U can hold them on single atoms, so relaxations were started with them on chosen atoms, and with none chosen. In the lowest, they go mainly to 2 V at 3.2 Å, 1 V at 3.5 Å and 1 V at 6.6 Å from the empty site. The moment within those atoms' spheres is 0.0 to 0.9 μB, against 0.7 to 1.4 in the crystal. Of the three starts, one ended in that state. The start on 2 V at 3.5 Å ended with them on 2 V at 3.2 Å, 0.25 eV higher. The start with none chosen ended with them on 2 V at 3.2 Å, 0.05 eV higher. No start put a lone hole on a single anion. Other placements may be lower.", "A learned potential (PET-OMat) gave DFT its first guesses, and found no other low minimum by pushing the atoms around this vacancy. Two further starting structures for DFT, on one of the sites, had a new bond between two of the vacancy's anions. Those gave no clearly lower form. Also relaxed: Ba3 from a starting structure with bonded anions, 0.05 eV higher (its largest move is V's 0.21 Å); Ba2, 0.52 eV higher (its largest move is V's 0.47 Å); Ba3 from a starting structure with bonded anions, 0.54 eV higher (its largest move is V's 0.20 Å); Ba1, 0.55 eV higher; Ba4, 0.56 eV higher; Ba5, 0.57 eV higher.", "The remaining notes are on the crystal's structure and ground state.", "The crystal's relaxation began in space group P-3m1 with 25 atoms in the primitive cell, and didn't keep that symmetry.", "The lowest calculated mixture of competing phases rests on the fitted energy of V, with which that metal's compounds are usually off by 0.1 eV for each of its atoms, and seldom by over 0.3. Alloys and other metal-rich compounds of V are left out in r²SCAN+U, and one of them might lower the mixture."]}, "run_times": {"this_property": ["The learned potential PET-OMat, relaxations of a supercell with a vacancy (99 atoms, 5 defect positions): 62 s on 16 vCPUs (AMD EPYC).", "r²SCAN+U relaxation in a fixed cell, 21 runs (8 k-points, spin-polarised): from 4.0 min (100 atoms, 8 steps) to 33 min (99 atoms, 29 steps) on 16 vCPUs, summing to 4.4 h.", "r²SCAN+U single point, 5 runs (spin-polarised): from 25 s (50 atoms, 16 k-points) to 20 min (100 atoms, 48 k-points) on 16 vCPUs, summing to 47 min.", "Together these used 83 vCPU-hours.", "Its runs, timed or not, include those on the perfect crystal, but not any shared ones behind its element's energy."]}}